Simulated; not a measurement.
{"formula": "TaNbS4", "space_group": "Pm", "property": "effective masses", "method": {"name": "r²SCAN+rVV10 without spin–orbit coupling or phonons, as the bare bands' conductivity masses, averaged over each edge's carriers at 300 K", "program": "The DFT code and BoltzTraP2 26.3.1", "known_error": "We have no test on magnets, whose masses depend strongly on the functional."}, "notes": ["The layers lie in the ab plane.", "A carrier's mass is the harmonic mean over directions.", "The distance to the next band is the least at one k-point, among the states within 0.1 eV of the edge.", "Spin–orbit coupling on its heavy atoms can change the masses markedly.", "The moments are held in their order, which a real crystal may have lost at 300 K. Another order, even of nearly the same energy, can halve or double a heavy mass.", "The remaining notes are on the crystal's structure and ground state.", "The ground state's two gaps alone don't show whether spin–orbit coupling has inverted the bands.", "r²SCAN+rVV10 can choose the wrong magnetic order, or give one to a crystal that really has none."], "caution": "Some of these results are doubtful; see the notes after them.", "structure": {"cell": {"a": 5.775, "b": 3.332, "c": 6.443, "beta": 107.42}, "sites": [["Ta", "1a", 0, 0, 0], ["Nb", "1b", 0.4964, 0.5, 0.0002], ["S", "1a", 0.2427, 0, 0.7455], ["S", "1a", 0.4131, 0, 0.2556], ["S", "1b", 0.7475, 0.5, 0.7483], ["S", "1b", 0.9161, 0.5, 0.2525]], "relaxed_in": "r²SCAN+rVV10", "starting_structure": "a calculated one from the Open Quantum Materials Database"}, "values": {"electron_mass_mₑ": 2.1, "electron_masses_by_direction_mₑ": {"along b": 1.1, "at 8° from a": 2.5, "at 8° from the normal to the ab plane": 8.1}, "electron_mass_within_layers_mₑ": 1.5, "electron_density_of_states_mass_mₑ": 3.7, "effective_density_of_conduction_states_at_300_K_per_cm3": 1.8e+20, "distance_to_the_next_conduction_band_of_its_spin_eV": 0.16, "hole_mass_mₑ": 1.5, "hole_masses_by_direction_mₑ": {"at 5° from a": 0.79, "along b": 2.0, "at 5° from the normal to the ab plane": 5.6}, "hole_mass_within_layers_mₑ": 1.1, "hole_density_of_states_mass_mₑ": 2.0, "effective_density_of_valence_states_at_300_K_per_cm3": 7e+19, "distance_to_the_next_valence_band_of_its_spin_eV": 0.32}, "ground_state": {"method": "r²SCAN+rVV10", "program": "dft", "energy_above_hull_meV_per_atom": 0, "magnetic_order": "antiferromagnetic"}, "notes_on_the_results": {"notes": ["The gap of these bands, 0.12 eV, is well under HSE06's, 0.52, but HSE06 can overstate the gaps of such compounds, so either may be the nearer.", "The real crystal may be a metal, without these band edges.", "The magnetic cell is twice as large as the crystal's primitive cell. That folds the bands, so the next band can be the same one, brought from another wavevector.", "The remaining notes are on the crystal's structure and ground state.", "The crystal's relaxation began in space group Amm2 with 6 atoms in the primitive cell, and didn't keep that symmetry.", "Calculated moments can open a gap as narrow as this crystal's in one that is really a metal, as r²SCAN's do in TaSe₂, though a real gap may also be wider."]}, "run_times": {"this_property": ["r²SCAN+rVV10 single point with band energies, 6 runs (12 atoms, 384 k-points, spin-polarised): from 17 s (bands at 1 k-point) to 2.1 min (bands at 320 k-points) on 16 vCPUs, summing to 4.9 min.", "BoltzTraP2, band interpolation and Boltzmann transport (12 atoms, 10 bands, 584 irreducible k-points): 8 s on 4 vCPUs (Intel Xeon).", "Together these used 79 vCPU-minutes."]}}